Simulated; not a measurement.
{"formula": "SnTe", "space_group": "Pnma", "property": "point defect", "of": {"defect": "F on Te's site"}, "method": {"name": "r²SCAN+rVV10 supercell at one k-point, searched from several starting structures in PBEsol, corrected for its size, and set against HSE06's band edges", "program": "VASP 6.6.1, with our DFT code for the band edges and the permittivity, and pydefect 0.10.1 for the correction", "known_error": "Twenty donors' levels were 0.15 eV from measured ones on average, but the seven deeper than 0.1 eV were 0.4 off and the worst 1.4; formation energies were 0.5 eV off for Schottky and Frenkel pairs, nearly all in halides, and a like calculation of neutral oxygen vacancies was 0.8 eV off."}, "notes": ["Charges from +1 to −1 were calculated, in a supercell of 48 atoms whose images lie 9.5 Å apart. There, at one mean-value k-point, away from Γ, VASP relaxed eleven defect structures with PBEsol, and then, with r²SCAN+rVV10, the best at each charge that the defect held. A relaxation stops, often at its first step in the second functional, once it is predicted to gain under 4 meV more in the first or 8 meV in the second, and that gain is counted. One that runs out of steps may have up to 50 meV left. The size correction (after Kumagai and Oba) uses a static permittivity of 26 to 54 by axis.", "F₂ is taken as no richer than at 1000 K and 1 bar, and all else is at 0 K.", "Only the nearest neighbours are listed, so longer bonds may be left out."], "caution": "The crystal's structure or ground state is in some doubt; see the notes after the results.", "values": {"host_band_gap_eV": 0.47, "stable_charges": [1, 0], "transition_levels": [{"charges": "+1/0", "above_valence_band_eV": 0.46, "below_conduction_band_eV": 0.0, "kind": "shallow donor"}], "formation_energy_with_fermi_level_at_valence_band_top_eV": {"+1": 0.79, "0": 1.25, "-1": 1.79}, "formation_energy_with_fermi_level_in_mid_gap_eV": 1.02, "growth_for_these_energies": {"favours_the_defect": "most", "chemical_potentials_from_elements_at_0_K_eV": {"F": -3.66, "Te": -0.54}, "in_equilibrium_with": ["elemental Sn", "solid SnF₂ from the Materials Project"]}}, "structure": {"cell": {"a": 12.256, "b": 4.429, "c": 4.748}, "sites": [["Sn", "4c", 0.12, 0.25, 0.0922], ["Te", "4c", 0.358, 0.25, 0.0112]], "relaxed_in": "r²SCAN+rVV10", "starting_structure": "a calculated one from the Open Quantum Materials Database"}, "ground_state": {"method": "r²SCAN+rVV10", "program": "our DFT code", "energy_above_hull_meV_per_atom": 13, "magnetic_order": "none"}, "notes_on_the_results": {"notes": ["Aligned by the mean electrostatic potential, HSE06's valence-band top lies 0.11 eV below r²SCAN+rVV10's, and its conduction-band bottom 0.08 eV above r²SCAN+rVV10's, whose gap is 0.28 eV with the supercell's settings. These values leave out spin–orbit coupling, which narrows the ground state's gap by 0.08 eV. Unless it is said below, a deep level stays put while those edges move, so its depth changes by that edge's shift.", "The level (+1/0) is shallow: no deeper state of its electron was found by a search that began in PBEsol, and a hydrogen-like model with a calculated band mass of 0.19 free-electron masses binds it by under 0.01 eV. No negative state was found to be stable in the gap (though the crossing (+1/−1) lies only 0.03 eV inside the conduction band).", "At a charge of +1, it has 3 Sn at 2.16 to 3.52 Å, where Te had 5 Sn at 2.94 to 3.55 Å (of which 2 Sn are now 3.86 to 4.25 Å away), and lies 1.0 Å off the site.", "At a charge of −1 it or the atoms near it can rearrange, but the best such structure that was found misses being stable by 0.07 eV where it comes nearest: it has 3 Sn at 2.13 to 3.09 Å, where Te had 5 Sn at 2.94 to 3.55 Å (of which 2 Sn are now 4.03 to 4.37 Å away), and lies 1.2 Å off the site, and one Sn atom has moved 1.3 Å towards the defect's site.", "The remaining notes are on the crystal's structure and ground state.", "The crystal lies 13 meV per atom above another structure of this formula, a measured one (COD 4031692) in space group Fm-3m.", "In r²SCAN+rVV10, a gap as narrow as this crystal's is often half the real one, or less."]}, "run_times": {"this_property": ["Our DFT code, r²SCAN single point, 2 runs (8 atoms): 8 s (40 k-points) and 15 s (168 k-points) on 4 vCPUs (AMD EPYC).", "Our DFT code, r²SCAN single point with band energies (8 atoms, 100 k-points, bands at 121 k-points): 8 s on 16 vCPUs (AMD EPYC).", "Our DFT code, r²SCAN single point with band energies, 4 runs (8 atoms): from 10 s (72 k-points, bands at 4 k-points) to 14 s (100 k-points, bands at 10 k-points) on 4 vCPUs, summing to 48 s.", "Our DFT code, HSE06 single point with band energies (8 atoms, 72 k-points, bands at 8 k-points): 3.0 min on 16 vCPUs (AMD EPYC).", "Our DFT code, r²SCAN DFPT Γ-point phonons, permittivity and Born charges with their ground state (8 atoms, 168 k-points, further k-points of its own for the field's response): 1.7 min on 16 vCPUs (AMD EPYC).", "pydefect, finite-size charge corrections, 10 runs: 2 to 4 s each on 4 vCPUs (Intel Xeon), summing to 33 s.", "Its runs, timed or not, include those on the perfect crystal, and any on an element, but not those behind its hull of competing phases."]}}